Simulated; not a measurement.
{"formula": "CaSnO3", "space_group": "Pnma", "property": "the bulk modulus, at the volume where the RPA's energy is least", "method": {"name": "the RPA on the bulk modulus, starting from the crystal as relaxed in r²SCAN", "program": "VASP 6.6.1; our DFT code", "by_quantity": ["bulk modulus: RPA"], "in_general": "Exact exchange plus correlation in the random-phase approximation (RPA), on r²SCAN's orbitals (usually PBEsol's with Na), at five volumes, without vibrations. The ground state's method gives the curve's shape. Against measurements listed by Goldzak et al. (2022) and Levämäki et al. (2014), it missed on average by 2% for seven simple insulators, 4% for ten nonmagnetic transition metals and 7% for five soft metals. r²SCAN missed by 3, 8 and 6%. VASP gives the exchange and correlation energies, or our DFT code for a soft metal, and the other repeats them only in a separate check. Our own scripts choose the cells, combine and extrapolate the runs, and fit the curve.", "caveats": ["The error is judged from the energies' scatter and their changes with the settings, and from the error of the volume, on which a modulus depends steeply. It leaves out the RPA's own error."]}, "notes": ["VASP calculated the energy by the RPA, with exact exchange, on r²SCAN's orbitals, at 10.13, 11.19, 12.37, 13.67 and 15.11 Å³ per atom. The cell's shape changes as it does under a slight pressure in r²SCAN. At each volume, r²SCAN relaxed the atoms.", "The exact exchange has a correction for the frozen outer core of Sn, from separate runs with and without those shells in the valence.", "The error is judged from the energies' scatter and their changes with the settings, and from the error of the volume, on which a modulus depends steeply. It leaves out the RPA's own error. The calculations went as far as 18 k-points, with reduced cutoffs on the finest mesh."], "structure": {"cell": {"a": 5.684, "b": 7.894, "c": 5.513}, "sites": [["Ca", "4c", 0.0533, 0.25, 0.4859], ["Sn", "4a", 0, 0, 0], ["O", "4c", 0.4614, 0.25, 0.6036], ["O", "8d", 0.2013, 0.5543, 0.6979]], "relaxed_in": "r²SCAN", "starting_structure": "a measured one from the Crystallography Open Database"}, "values": {"bulk_modulus_by_the_RPA_in_GPa": 172}, "notes_on_the_results": {"notes": ["Bulk modulus by the RPA: 172 ± 9 GPa, at zero pressure and without vibrations. That is at 12.29 Å³ per atom, where its energy is least.", "From the same cells r²SCAN gives 166 GPa, at its own 12.37 Å³ per atom. The two methods' own moduli differ by no more than the error, so this doesn't settle which is the larger.", "At those volumes the RPA's energy lies 286, 65, 0, 67 and 235 meV per atom above the lowest of them, and r²SCAN's figures are 298, 69, 0, 59 and 217.", "r²SCAN's curve is scaled and tilted to fit the RPA's energies, which scatter about it by 1.7 meV per atom. The symmetry is kept, so nothing here tests whether the crystal is stable."], "on_the_method": {"uncertainty_of_the_calculation": {"bulk modulus": "8 GPa"}}}, "run_times": {"this_calculation": ["Our DFT code, r²SCAN relaxation in a fixed cell, 8 runs (20 atoms, 150 k-points): from 9 s (4 steps) to 16 s (5 steps) on 16 vCPUs (AMD EPYC), summing to 98 s."]}}